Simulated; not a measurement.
{"formula": "C7H5ClO3", "space_group": "P2_1/c", "property": "band gap", "method": {"name": "HSE06, without phonons or spin–orbit coupling, but for the values that name the coupling", "program": "dft", "known_error": ""}, "notes": ["HSE06's band edges were sought on its k-mesh, at points where the ground state's bands lie at or near their edges, and where its own levels pointed to a narrower gap. So a place that symmetry doesn't fix is usually taken from those bands, and is only rough.", "Coordinates of k are in the reciprocal axes of the conventional cell."], "structure": {"cell": {"a": 3.639, "b": 14.451, "c": 12.592, "beta": 95.91}, "sites": [["C", "4e", 0.028, 0.2283, 0.0104], ["C", "4e", 0.0543, 0.2, 0.4365], ["C", "4e", 0.0864, 0.7141, 0.1714], ["C", "4e", 0.131, 0.6447, 0.5197], ["C", "4e", 0.2467, 0.7011, 0.7025], ["C", "4e", 0.2349, 0.1133, 0.4679], ["C", "4e", 0.2644, 0.6325, 0.6267], ["H", "4e", 0.0604, 0.0956, 0.2879], ["H", "4e", 0.1366, 0.2388, 0.0928], ["H", "4e", 0.1507, 0.5896, 0.4625], ["H", "4e", 0.3518, 0.69, 0.7851], ["H", "4e", 0.4942, 0.0442, 0.5801], ["O", "4e", 0.0692, 0.6494, 0.2468], ["O", "4e", 0.2679, 0.0497, 0.4022], ["O", "4e", 0.3634, 0.1052, 0.5688], ["Cl", "4e", 0.4559, 0.5268, 0.6663]], "relaxed_in": "r²SCAN+rVV10", "starting_structure": "a measured one from the Crystallography Open Database"}, "values": {"band_gap_eV": 3.61, "gap_type": "indirect", "valence_top_at": "Γ", "conduction_bottom_at": "zone-boundary point k = (0.5, 0, 0)", "least_direct_gap_eV": 3.68, "least_direct_gap_at": "near k = (0, 0.33, 0)", "band_gap_with_spin_orbit_eV": 3.61}, "ground_state": {"method": "r²SCAN+rVV10", "program": "dft", "energy_above_hull_meV_per_atom": 192, "band_gap_eV": 2.87, "magnetic_order": "none"}, "notes_on_the_results": {"notes": ["Spin–orbit coupling doesn't change the gap in r²SCAN on this structure, and so is taken not to change HSE06's."]}, "run_times": {"this_property": ["HSE06 single point with band energies (64 atoms, 20 k-points, bands at 7 k-points): 69 s on 32 vCPUs (Intel Xeon).", "r²SCAN single point, 2 runs (64 atoms): 19 s (16 k-points) and 39 s (64 k-points) on 16 vCPUs (Intel Xeon).", "r²SCAN single point with band energies, 3 runs (64 atoms, 16 k-points): from 13 s (bands at 40 k-points) to 60 s (bands at 90 k-points) on 16 vCPUs, summing to 86 s.", "r²SCAN+SOC single point with band energies (64 atoms, 16 k-points, with a search for the band edges over many further k-points): 23 s on 16 vCPUs (AMD EPYC).", "Together these used 81 vCPU-minutes.", "Of these, the runs added for a study of the band edges with spin–orbit coupling (methods run: r²SCAN, r²SCAN+SOC) used 45 vCPU-minutes.", "A calculation may also rest on runs that weren't added for it."]}}